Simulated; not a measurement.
{"formula": "RbLaMgBr6", "space_group": "P-31c", "property": "relaxed structure and formation energy", "method": {"name": "r²SCAN+rVV10", "program": "dft"}, "notes": ["A learned potential took the relaxation's first steps, and DFT finished it. No distortion of lower symmetry was looked for, except any that an order of spins or orbitals brings, so the crystal may be unstable against one.", "The hull is built from a list of measured and predicted phases of these elements, in the same method. Most of those were relaxed by a learned potential and then loosely by DFT, which in a few left the potential's cell as it was.", "Our list of phases has no other structure of this formula, so none was compared.", "The gap of a halide in r²SCAN+rVV10 is typically 25 to 35% too narrow, by our tests."], "values": {"formation_energy_eV_per_atom": -1.984, "energy_above_hull_meV_per_atom": 73, "cohesive_energy_eV_per_atom": 3.74, "band_gap_eV": 4.52, "gap_is_direct": true, "least_direct_gap_eV": 4.52, "density_g_per_cm3": 3.65, "volume_Å3_per_atom": 36.8, "magnetic_order": "none", "dimensions_of_bonding": 3, "is_polar": false, "nearest_neighbours_Å": {"Mg–Br": 2.69, "La–Br": 2.94, "Rb–Br": 3.37}, "neighbours": {"Rb": "6 Br at 3.37 Å [RbBr₆ octahedron]", "La": "6 Br at 2.94 Å [LaBr₆ octahedron, angles 78 to 97°]", "Mg": "6 Br at 2.69 Å [MgBr₆ octahedron, angles 87 to 97°]", "Br": "1 Mg at 2.69 Å, 1 La at 2.94 Å and 1 Rb at 3.37 Å"}, "lowest_mixture_of_other_formulas": [{"formula": "Rb2LaBr5", "space_group": "Pnma", "share_of_atoms": 0.444, "formation_energy_eV_per_atom": -2.195, "structure_is_from": "the Materials Project"}, {"formula": "MgBr2", "space_group": "P-3m1", "share_of_atoms": 0.333, "formation_energy_eV_per_atom": -1.71, "structure_is_from": "the Materials Project"}, {"formula": "LaBr3", "space_group": "P6_3/m", "share_of_atoms": 0.222, "formation_energy_eV_per_atom": -2.301, "structure_is_from": "the Materials Project"}], "energy_above_that_mixture_meV_per_atom": 73}, "structure": {"cell": {"a": 7.336, "c": 14.213}, "sites": [["Rb", "2b", 0, 0, 0], ["La", "2c", "1/3", "2/3", 0.25], ["Mg", "2d", "2/3", "1/3", 0.25], ["Br", "12i", 0.0266, 0.3863, 0.6374]], "relaxed_in": "r²SCAN+rVV10", "before_relaxation": {"source": "a calculated one from the Alexandria database", "space_group": "P-31c", "cell": {"a": 7.4, "c": 15.177}, "sites": [["Rb", "2b", 0, 0, 0], ["La", "2c", "1/3", "2/3", 0.25], ["Mg", "2d", "2/3", "1/3", 0.25], ["Br", "12i", 0.0245, 0.3841, 0.644]]}}, "notes_on_the_results": {"notes": ["Through its 6 Br, La shares edges with 3 Mg. Through its 6 Br, Mg shares edges with 3 La. That count leaves out Rb.", "The formation energy is relative to bcc Rb, double hcp La, hcp Mg and solid Br₂.", "No moments survive from a start with parallel spins.", "The band gap is direct, at Γ."], "on_the_method": {"known_error": "On compounds with a large volume per atom in our tests, it missed measured formation enthalpies by 0.06 eV per atom and volumes by 1.7% on average. Its competing phases and elements may have used any of our builds. Put on one zero, their energies agreed within 0.13 meV per atom in nine of ten, but about one magnetic run in fifty ended in another state."}}, "run_times": {"relaxation_and_ground_state": ["The learned potential PET-MAD, first guess at the structure, which DFT may not use (18 atoms): 9 s on 4 vCPUs (AMD EPYC).", "r²SCAN+rVV10 single point (18 atoms, 18 k-points, spin-polarised): 41 s on 4 vCPUs (Intel Xeon).", "r²SCAN+rVV10 relaxation, 2 runs (18 atoms): 8 s (75 k-points, 2 steps) and 13 s (18 k-points, 7 steps) on 16 vCPUs.", "r²SCAN+rVV10 single point with band energies, 2 runs (18 atoms, 18 k-points): 5 s (bands at 28 k-points) and 8 s (bands at 16 k-points) on 16 vCPUs.", "Together these used 12 vCPU-minutes."]}}